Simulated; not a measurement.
{"formula": "ZrCoSi", "space_group": "Pnma", "property": "vacancy", "of": {"defect": "Zr vacancy", "charge": 0}, "method": {"name": "r²SCAN supercell, relaxed in a fixed cell", "program": "dft", "known_error": "In 25 pure metals the vacancy's energy was 0.3 eV from the measured one on average and up to 1.1 eV off; no alloy or metallic compound was checked, and of magnetic compounds only two oxides, whose O vacancies were 0.3 and 0.9 eV too high."}, "notes": ["It is in a ferromagnetic supercell of 48 atoms that repeats every 9.6 Å.", "In the compound the chemical potential of Zr is at most its element's, and wherever it is lower, the vacancy costs less by as much.", "The remaining notes are on the crystal's structure and ground state.", "r²SCAN can give a metal moments that are too large, or that the real one lacks, and can choose the wrong order."], "caution": "The crystal's structure or ground state is in some doubt; see the notes after the results.", "structure": {"cell": {"a": 6.448, "b": 3.896, "c": 7.056}, "sites": [["Zr", "4c", 0.0013, 0.25, 0.1955], ["Co", "4c", 0.1495, 0.25, 0.5657], ["Si", "4c", 0.2855, 0.25, 0.8948]], "relaxed_in": "r²SCAN", "starting_structure": "a calculated one from the Materials Project"}, "values": {"formation_energy_with_its_atom_put_in_its_element_eV": 4.23, "the_same_with_no_atom_moved_eV": 4.39, "element_as": "ω-Zr (space group P6/mmm, lower in r²SCAN than its usual form)", "change_of_net_moment_muB": -2.4}, "ground_state": {"method": "r²SCAN", "program": "dft", "energy_above_hull_meV_per_atom": 0, "magnetic_order": "ferromagnetic", "kind_of_order_is_decided_in_this_method": false}, "notes_on_the_results": {"notes": ["Relaxing moves the nearest atoms: 6 Co by between 0.02 Å inwards and 0.08 Å outwards; 6 Si by between 0.13 Å inwards and 0.01 Å outwards.", "A learned potential (PET-OMat) gave DFT its first guess, and found no other low minimum by pushing the atoms around this vacancy.", "The remaining notes are on the crystal's structure and ground state.", "The magnetic order is undecided, since the lowest states are too close to rank with confidence."]}, "run_times": {"this_property": ["The learned potential PET-OMat, relaxations of a supercell with a vacancy (47 atoms, 1 defect position): 33 s on 16 vCPUs (AMD EPYC).", "r²SCAN relaxation in a fixed cell, 2 runs (3×3×3 k-mesh, spin-polarised, 4 steps): 90 s (48 atoms) and 1.9 min (47 atoms) on 16 vCPUs (AMD EPYC).", "r²SCAN single point, 3 runs (spin-polarised): from 29 s (12 atoms, 864 k-points) to 7.8 min (47 atoms, 6×6×6 k-mesh) on 16 vCPUs (AMD EPYC), summing to 9.5 min.", "r²SCAN single point (12 atoms, 108 k-points, spin-polarised): 16 s on 4 vCPUs (AMD EPYC).", "Together these used 3.6 vCPU-hours.", "Its runs, timed or not, include those on the perfect crystal, but not any shared ones behind its element's energy."]}}